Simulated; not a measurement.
{"material": "A free film of rutile (P4₂/mnm) SnO2 with (100) faces, 6 layers of cations thick, in a 2×1 cell, at its crystal's own lattice, with 1 × (O replaced by 2 Cl) on each face of the cell", "series": ["A free film of rutile (P4₂/mnm) SnO2 with (100) faces, 6 layers of cations thick, in a 2×1 cell, at its crystal's own lattice, with both faces ended alike. What changes is the ending."], "method": "Plane-wave PAW DFT in VASP 6.6.1, with static nuclei and a 600 eV cutoff, on a neutral periodic film of Sn12O22Cl4 with 14 Å of vacuum and a dipole correction. It was cut from the crystal's r²SCAN+rVV10 structure (indexed on a cell of 4.748, 4.748 and 3.201 Å at 90.0°, 90.0° and 90.0°), with a face of 6.401 × 4.748 Å at 90.0°. Energies are on a 2×3 k-mesh that is shifted off Γ. Levels are on a 3×4 one with Γ, which can miss a band's edge, and so are HSE06's energies, as differences from r²SCAN+rVV10's. One-shot HSE06 is HSE06's energy and levels on r²SCAN+rVV10's orbitals, without self-consistency. There is no vibrational energy, substrate or electrode. The learned potential PET-MAD, with an electrostatic term of ours, relaxed 429 arrangements of a face on 1 cut of the crystal, with the inside held, and then 24 whole films. With its steps, r²SCAN+rVV10 relaxed 1 structure. No larger cell was searched, and no other phase unless the film fell into it. Its cations were cut only as they can be in the face's smallest cell. Every atom was free, with no symmetry. The other functionals' values are single points on that structure and on its crystal's. By our own marks, a film keeps its phase if at most a twentieth of its middle layers' bonds break, as few are new, and as vectors they lie within 0.35 Å of the crystal's on average. A bond that moves by over 1.2 Å counts as broken.", "known_errors": ["We have no measured energy for this sort of ending.", "The crystals' ionisation energies in HSE06, one-shot or self-consistent, against 9 from photoemission on oxides and GaN: 7% off on average (our mark is 10%), and 3 are too large in size; the changes between them are 71% off (mark 50%), and 24 of 27 go the right way. This missed our marks.", "A search with twice the effort, from another seed, found a lower form, by over 0.02 J/m², in 3 of 34 films with an ending or moved ions that keep their phase. The largest gain was 0.09 J/m², or 8% of their mean surface energy.", "The records give the forms so found, but a film with no such start may have missed as much.", "In PBEsol, Quantum ESPRESSO's energies for each area differ from VASP's by 1.1% on average, in 82 of our bare films.", "On average over the 16 of our bare SnO2 films that had both, one-shot HSE06 differs from self-consistent HSE06 by 1.1% in the energy for each area, +0.05 eV (+0.6%) in the ionisation energy and +0.01 eV (+0.5%) in the gap."], "thickness_at_the_crystal's_density_nm": 1.42, "r²SCAN+rVV10_phase": "Of the 36 bonds that its middle has as cut, it has broken 0, and it has made 0 new. As vectors they lie 0.06 Å from the crystal's. The coordination there is 6.0. So it keeps its phase.", "energies": {"about": "The film's energy over that of its crystal and the gases, for the area of its two faces, so it's their mean. The cell takes up 4 HCl and gives off 2 H2O, as free molecules at 0 K.", "surface_energy_J_per_m2": {"r²SCAN+rVV10": 0.912, "r²SCAN": 0.818, "PBEsol": 0.639, "LDA": 0.699, "one-shot HSE06": 0.764, "spread_as_percent_of_the_main_value": 30}, "the_compound's_usual_phase": "rutile (P4₂/mnm)", "the_film's_energy_over_that_phase's_crystal_and_the_gases_meV_per_cation": {"r²SCAN+rVV10": 288.4, "r²SCAN": 258.6, "PBEsol": 201.9, "LDA": 221.1, "one-shot HSE06": 241.6}, "coverage": "3.29 × (O replaced by 2 Cl) per nm²", "energy_of_the_change_from_the_bare_film_eV": {"for": "each (O replaced by 2 Cl)", "r²SCAN+rVV10": -1.46, "r²SCAN": -1.204, "PBEsol": -1.193, "LDA": -1.589, "one-shot HSE06": -1.099, "methods_agree_on_the_sign": "yes"}}, "r²SCAN+rVV10_stress": {"about": "The film's stress beyond its crystal's, as the mean of its two faces. It's positive where a face would shrink, and x is along the cell's first axis.", "surface_stress_N_per_m": {"xx": -1.02, "yy": -1.01, "xy": 0.0}}, "levels_eV": {"the_top's_vacuum_over_the_bottom's": {"r²SCAN+rVV10": 0.0, "r²SCAN": 0.0, "PBEsol": 0.0, "LDA": 0.0}, "about_the_edges": "Against the vacuum beside each face. The film's own edges are its last filled and first empty levels, wherever in the film they lie. The crystal's edges are those of the bulk, placed by the mean potential at the middle layers' cations, so they leave out surface states and confinement.", "the_film's_own_edges": {"r²SCAN+rVV10": {"top": {"ionisation_energy": 7.9, "electron_affinity": 6.55}, "bottom": {"ionisation_energy": 7.9, "electron_affinity": 6.55}, "gap": 1.35}, "one-shot HSE06": {"top": {"ionisation_energy": 8.62, "electron_affinity": 6.37}, "bottom": {"ionisation_energy": 8.62, "electron_affinity": 6.37}, "gap": 2.25}}, "the_crystal's_edges": {"r²SCAN+rVV10": {"top": {"ionisation_energy": 8.72, "electron_affinity": 6.94}, "bottom": {"ionisation_energy": 8.72, "electron_affinity": 6.95}, "gap": 1.78}, "one-shot HSE06": {"top": {"ionisation_energy": 9.59, "electron_affinity": 6.72}, "bottom": {"ionisation_energy": 9.59, "electron_affinity": 6.72}, "gap": 2.87}}, "change_in_the_crystal's_ionisation_energy_from_the_bare_film_as_the_faces'_mean": {"r²SCAN+rVV10": 0.36, "one-shot HSE06": 0.36, "methods_agree_on_the_sign": "yes"}}, "r²SCAN+rVV10_structure": {"about": "Coordinations are Hoppe's effective ones, with their weighted bond lengths. An anion's charge is Bader's, with its hydrogens'. A face's anions are those down to 1.2 Å under its outer layer of cations.", "space_group_within_0.05_A": "P2_1", "its_cut_leaves_two_like_faces": true, "the_crystal": {"coordination": 6.0, "bond_A": 2.061, "bader_charge_e": 2.6, "anions": ["8 O on 3 cations at 2.06 Å, -1.30 e"]}, "layers_of_cations_from_the_top": {"coordination": [5.3, 5.9, 6.0, 6.0, 5.9, 5.3], "bond_A": [2.152, 2.063, 2.062, 2.062, 2.063, 2.152], "bader_charge_e": [2.4, 2.59, 2.6, 2.6, 2.59, 2.4]}, "spacings_between_them_A": [2.392, 2.383, 2.38, 2.383, 2.392], "their_changes_from_the_crystal's_percent": [0.7, 0.4, 0.2, 0.4, 0.7], "each_face's_anions_and_any_foreign_ones_inside": {"top": ["1 Cl on 1 cation at 2.36 Å, -0.56 e", "1 Cl on 2 cations at 2.49 Å, -0.53 e", "1 O on 2 cations at 1.97 Å, -1.16 e", "2 O on 3 cations at 2.08 Å, -1.27 e"], "bottom": ["1 Cl on 1 cation at 2.36 Å, -0.56 e", "1 Cl on 2 cations at 2.49 Å, -0.53 e", "1 O on 2 cations at 1.97 Å, -1.16 e", "2 O on 3 cations at 2.08 Å, -1.27 e"]}, "cell_A": [[6.401, 0.0, 0.0], [0.0, 4.748, 0.0], [0.0, 0.0, 30.0]], "fractional_positions": {"Cl": "0.2102 0.7954 0.7673; 0.5283 0.2589 0.7461; 0.2207 0.7586 0.2539; 0.5386 0.2952 0.2327", "O": "0.9871 0.2939 0.7238; 0.5007 0.7030 0.6733; 0.0005 0.7207 0.6681; 0.2574 0.2092 0.6500; 0.7438 0.2060 0.6455; 0.7496 0.7966 0.5900; 0.2496 0.8003 0.5894; 0.0013 0.3023 0.5694; 0.4979 0.2984 0.5691; 0.5002 0.7018 0.5099; 0.9989 0.7014 0.5098; 0.7502 0.2014 0.4902; 0.2489 0.2018 0.4901; 0.2511 0.7983 0.4309; 0.7478 0.8023 0.4306; 0.4994 0.3003 0.4107; 0.9994 0.2965 0.4100; 0.0052 0.7059 0.3545; 0.4916 0.7091 0.3500; 0.7485 0.2207 0.3319; 0.2483 0.2029 0.3267; 0.7619 0.7938 0.2762", "Sn": "0.2369 0.5060 0.7035; 0.7603 0.4929 0.6941; 0.0034 0.0106 0.6192; 0.4970 0.9958 0.6190; 0.7490 0.5007 0.5400; 0.2501 0.5020 0.5393; 0.4990 0.0019 0.4607; 0.0001 0.0007 0.4600; 0.2521 0.4958 0.3810; 0.7457 0.5105 0.3809; 0.9887 0.9928 0.3059; 0.5121 0.0058 0.2965"}}, "run_times": ["a crystal's r²SCAN+rVV10 relaxation in VASP, with steps from PET-MAD (6 atoms): 398 s on 16 vCPUs (AMD EPYC).", "a search of the faces with the learned potential PET-MAD, 5 runs (18 to 38 atoms): 106 to 299 s each on 16 vCPUs (AMD EPYC, Intel Xeon).", "a film's r²SCAN+rVV10 relaxation in VASP, with steps from PET-MAD, 2 runs (18 to 38 atoms): 778 to 1,523 s each on 16 vCPUs (AMD EPYC).", "relaxations with the learned potential PET-MAD (38 atoms): 44 s on 8 vCPUs (Intel Xeon).", "a film's single points in VASP, in r²SCAN+rVV10, r²SCAN, PBEsol and the LDA, with Bader's charges by critic2, 2 runs (18 to 38 atoms): 473 to 1,180 s each on 16 vCPUs (AMD EPYC).", "a film's one-shot HSE06 single point in VASP, after one in r²SCAN+rVV10, 2 runs (18 to 38 atoms): 584 to 1,458 s each on 16 vCPUs (AMD EPYC).", "a crystal's single points in VASP, in r²SCAN+rVV10, r²SCAN, PBEsol and the LDA, with Bader's charges by critic2, 2 runs (6 to 12 atoms): 265 to 323 s each on 16 vCPUs (AMD EPYC, Intel Xeon).", "a crystal's one-shot HSE06 single point in VASP, after one in r²SCAN+rVV10, 3 runs (6 to 12 atoms): 343 to 631 s each on 16 vCPUs (AMD EPYC).", "a crystal's single points in VASP, in r²SCAN+rVV10, r²SCAN, PBEsol and the LDA, with Bader's charges by critic2 (6 atoms): 162 s on 8 vCPUs (AMD EPYC).", "a molecule's r²SCAN+rVV10 relaxation in VASP, and its single points in the other functionals, 2 runs (2 to 3 atoms): 239 to 457 s each on 16 vCPUs (AMD EPYC)."]}